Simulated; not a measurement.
{"formula": "Bi6ZnO7(PO4)2", "space_group": "C2", "property": "point defect", "of": {"defect": "Li on Zn's site"}, "method": {"name": "DD-RSH-CAM supercell at one k-point, with the atoms held where r²SCAN left them after a search in PBEsol, and corrected for its size", "program": "VASP 6.6.1, with our DFT code for the band gap and the permittivities, and pydefect 0.10.1 for the correction", "known_error": "Four deep acceptors' levels were 0.4 to 1.2 eV deeper than measured."}, "notes": ["Charges from +3 to −1 were calculated, in a supercell of 144 atoms whose images lie 11.2 Å apart. There, at one mean-value k-point, away from Γ, VASP relaxed 19 defect structures with PBEsol, and then, with r²SCAN, the best at each charge that the defect held. A relaxation stops, often at its first step in the second functional, once it is predicted to gain under 4 meV more in the first or 8 meV in the second, and that gain is counted. One that runs out of steps may have up to 50 meV left. The size correction (after Kumagai and Oba) uses a static permittivity of 20 to 38 by axis.", "VASP then ran DD-RSH-CAM on four of the defect's structures and on the perfect cell, with the atoms held. Those are the states that were stable in r²SCAN or might become so, and the hybrid hasn't tested any other charge. The valence-band top is the perfect cell's highest level, moved by r²SCAN's step from its k-point to the true top, and the gap of 5.0 eV is DD-RSH-CAM's by our DFT code. These values leave out spin–orbit coupling, which narrows the ground state's gap by 0.39 eV. DD-RSH-CAM's share of exact exchange falls from 100% at short range to 22% at long range, which is the inverse of the crystal's electronic permittivity, and is half way between at 0.4 Å.", "Only the nearest neighbours are listed, so longer bonds may be left out.", "In our tests on nine oxides of Zn, Cd or main-group metals, DD-RSH-CAM's gap was always wider than the measured one, by 0.7 eV on average. So this gap may be too wide, and levels may lie nearer one edge or both than is given.", "The remaining notes are on the crystal's structure and ground state.", "With spin–orbit coupling a gap in r²SCAN is usually too narrow, so it needn't be nearer the real one than the gap without."], "caution": "Some of these results are doubtful; see the notes after them.", "values": {"host_band_gap_eV": 4.98, "stable_charges": null, "transition_levels": [{"charges": "+2/-1", "above_valence_band_eV": null, "below_conduction_band_eV": null}]}, "structure": {"cell": {"a": 15.232, "b": 5.456, "c": 17.123, "beta": 104.6}, "sites": [["Bi", "4c", 0.0219, 0, 0.4039], ["Bi", "4c", 0.0278, 0.543, 0.7444], ["Bi", "4c", 0.0709, 1.0072, 0.924], ["Bi", "4c", 0.0958, 0.5032, 0.0881], ["Bi", "4c", 0.1429, 0.0201, 0.244], ["Bi", "4c", 0.2083, 0.4855, 0.3904], ["Zn", "4c", 0.1893, 0.9761, 0.77], ["P", "4c", 0.1389, 0.4371, 0.5754], ["P", "4c", 0.2163, 0.4667, 0.8979], ["O", "2a", 0, 0.26, 0], ["O", "2a", 0, 0.7502, 0], ["O", "4c", 0.0229, 0.7373, 0.1612], ["O", "4c", 0.0327, 0.2333, 0.1595], ["O", "4c", 0.0516, 0.3837, 0.6044], ["O", "4c", 0.0688, 0.911, 0.7099], ["O", "4c", 0.0924, 0.7201, 0.3375], ["O", "4c", 0.0944, 0.2102, 0.3365], ["O", "4c", 0.1409, 0.2719, 0.5026], ["O", "4c", 0.1438, 0.7087, 0.5553], ["O", "4c", 0.1754, 0.6945, 0.8462], ["O", "4c", 0.176, 0.4502, 0.9706], ["O", "4c", 0.1808, 0.2386, 0.8438], ["O", "4c", 0.1795, -0.0239, 0.0835], ["O", "4c", 0.2063, 0.4034, 0.2646], ["O", "4c", 0.2222, 0.3598, 0.6449]], "relaxed_in": "r²SCAN", "starting_structure": "a calculated one from the Materials Project"}, "ground_state": {"method": "r²SCAN", "program": "our DFT code", "energy_above_hull_meV_per_atom": 0, "magnetic_order": "none"}, "notes_on_the_results": {"notes": ["The study in r²SCAN has these doubts. The closed shell at a charge of +1 came out unstable beside a stable open one, from whose structure it wasn't started. So a lower form or spin of it may have been missed, and its energy and levels aren't settled. The hybrid ran only on its structures, so a level beside a charge of +1 isn't settled here either.", "As the Fermi level rises through the gap, the defect's charge seems to go from +2 to −1. (+2/−1) isn't settled, and came out 1.77 eV above the valence-band top and 3.21 eV below the conduction-band bottom. It takes more than one electron at once (negative U), and there the charge +1 lies 0.09 eV higher and 0 lies 0.31 eV higher.", "Counting from the valence-band top, the study from r²SCAN's energies, in HSE06's gap of 4.1 eV, has (+2/−1) at 0.91 eV. That puts (+2/−1) 3.15 eV below HSE06's conduction-band bottom. Not all of that study's levels are settled.", "At a charge of −1, it has 4 O at 1.88 to 1.98 Å, where Zn had 4 O at 1.87 to 2.06 Å, and 3 O atoms have moved 0.9 Å off their sites. At a charge of +2, with one unpaired electron and 88% of the atoms' spin on two O, it has 5 O at 1.84 to 2.04 Å, where Zn had 4 O at 1.87 to 2.06 Å, and lies 0.3 Å off the site, and one O atom has moved 2.4 Å towards the defect's site, and two O have formed a bond of 1.36 Å.", "At a charge of +2, DD-RSH-CAM leaves a force of 2.8 eV/Å, net of any in the perfect cell, on an atom, so that state might gain up to some tenths of an eV by relaxing.", "The remaining notes are on the crystal's structure and ground state.", "The ground state's band edges weren't searched for again with spin–orbit coupling, so its gap with that may be too wide.", "Without spin–orbit coupling, a wide gap in r²SCAN of an oxide of Bi is typically within about 10% of the measured edge of absorption."]}, "run_times": {"this_property": ["Our DFT code, r²SCAN DFPT permittivity and Born charges with their ground state (48 atoms, 25 k-points, further k-points of its own for the field's response): 69 s on 16 vCPUs (AMD EPYC).", "Our DFT code, RPA@r²SCAN dielectric matrix at one q-point with its ground state (48 atoms, 3 k-points, 2,872 empty bands, 100 eV screening cutoff): 7.0 min on 16 vCPUs (AMD EPYC).", "Our DFT code, DD-RSH-CAM single point (48 atoms, 12 k-points): 5.2 min on 32 vCPUs (AMD EPYC).", "Our DFT code, DD-RSH-CAM's screened stand-in single point with band energies (48 atoms, 12 k-points, bands at 5 k-points): 8.7 min on 32 vCPUs (AMD EPYC).", "Our DFT code, r²SCAN single point, 2 runs (48 atoms): 20 s (25 k-points) and 49 s (80 k-points) on 16 vCPUs (AMD EPYC).", "Our DFT code, HSE06 single point with band energies (48 atoms, 12 k-points, bands at 5 k-points): 7.1 min on 32 vCPUs (AMD EPYC).", "Our DFT code, r²SCAN single point with band energies (48 atoms, 36 k-points, bands at 4 k-points): 28 s on 16 vCPUs (AMD EPYC).", "Our DFT code, r²SCAN DFPT Γ-point phonons, permittivity and Born charges with their ground state (48 atoms, 25 k-points, further k-points of its own for the field's response): 9.5 min on 16 vCPUs (AMD EPYC).", "pydefect, finite-size charge corrections, 33 runs: 3 to 7 s each on 4 vCPUs (AMD EPYC), summing to 1.9 min.", "Its runs, timed or not, include those on the perfect crystal, and the semilocal search for the defect's structures."]}}